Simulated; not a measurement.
{"formula": "KCeTe2", "space_group": "R-3m", "property": "Bader charges", "method": {"name": "r²SCAN+rVV10, with Bader's analysis of the density", "program": "our DFT code", "known_error": "In our tests on over 100 crystals, our DFT code's and VASP's mean charges of an element differed by 0.01 e in the median, and by about 0.3 e at most, in perchlorates, where our DFT code's match a calculation with all the electrons."}, "notes": ["A Bader charge is not an oxidation state: in a salt it's usually smaller, and in an alloy it also counts how the atoms share the space.", "Our own script averages the atoms' charges, and gives any maximum of the density on a bond between two like atoms of a non-metal or metalloid to those atoms.", "The values leave out spin–orbit coupling.", "The remaining notes are on the crystal's structure and ground state.", "r²SCAN leaves the 4f electron of trivalent Ce at the Fermi level, which can make an insulator a metal. A partly filled 4f shell has several states in r²SCAN, and a calculation can end in one that is up to 0.1 eV per atom above the lowest.", "r²SCAN+rVV10 can choose the wrong magnetic order, or give one to a crystal that really has none."], "caution": "The crystal's structure or ground state is in some doubt; see the notes after the results.", "structure": {"cell": {"a": 4.645, "c": 24.211}, "sites": [["K", "3a", 0, 0, 0], ["Ce", "3b", 0, 0, 0.5], ["Te", "6c", 0, 0, 0.2395]], "relaxed_in": "r²SCAN+rVV10", "starting_structure": "a calculated one from the Open Quantum Materials Database"}, "values": {"mean_charges_e": {"K": 0.8, "Ce": 1.72, "Te": -1.26}, "mean_basin_volumes_Å3": {"K": 22.5, "Ce": 23.1, "Te": 52.6}}, "ground_state": {"method": "r²SCAN+rVV10", "program": "our DFT code", "energy_above_hull_meV_per_atom": 0, "magnetic_order": "antiferromagnetic"}, "notes_on_the_results": {"notes": ["The remaining notes are on the crystal's structure and ground state.", "Beside the open 4f shell of trivalent Ce, the gap in r²SCAN+rVV10 usually opens at the 4f levels, and one of this size was typically a third of HSE06's in our tests."]}, "run_times": {"this_property": ["Our DFT code, r²SCAN+rVV10 single point with Bader charges (8 atoms, 128 k-points, spin-polarised): 56 s on 16 vCPUs (Intel Xeon)."]}}